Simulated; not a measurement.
{"formula": "Cs4B2O5", "space_group": "Cm", "property": "relaxed structure and formation energy", "method": {"name": "r²SCAN", "program": "dft", "known_error": "On oxides and halides in our tests, it missed measured formation enthalpies by 0.07 eV per atom and volumes by 1% on average. Its competing phases and elements may have used any of our builds. Put on one zero, their energies agreed within 0.13 meV per atom in nine of ten, but about one magnetic run in fifty ended in another state."}, "notes": ["A learned potential took the relaxation's first steps, and DFT finished it. No distortion of lower symmetry was looked for, except any that an order of spins or orbitals brings, so the crystal may be unstable against one.", "The hull is built from a list of measured and predicted phases of these elements, in the same method. Most of those were relaxed by a learned potential and then loosely by DFT, which in a few left the potential's cell as it was.", "A label such as Cs1 counts that element's sites, in the structure's order.", "The formation energy is relative to bcc Cs, α-rhombohedral B and O₂ molecules.", "The gap in r²SCAN is typically 20 to 30% too narrow, by our tests."], "values": {"formation_energy_eV_per_atom": -2.164, "energy_above_hull_meV_per_atom": 23, "cohesive_energy_eV_per_atom": 4.83, "band_gap_eV": 3.07, "gap_is_direct": false, "least_direct_gap_eV": 3.1, "density_g_per_cm3": 4.35, "volume_Å3_per_atom": 21.98, "magnetic_order": "none", "dimensions_of_bonding": 3, "is_polar": true, "nearest_neighbours_Å": {"B–O": 1.36, "Cs–O": 2.88}, "neighbours": {"Cs1": "6 O (2 at 2.94, 2 at 3.06 and 2 at 3.68 Å)", "Cs2": "8 O at 3.09 to 3.47 Å", "Cs3": "7 O at 2.93 to 3.49 Å [2 more O at 4.05 Å]", "Cs4": "5 O (2 at 2.88, 2 at 3.04 and 1 at 3.19 Å) [2 more O at 3.80 Å]", "B1 and B2": "3 O at 1.36 to 1.46 Å", "O1": "2 B at 1.45 and 1.46 Å (123° apart) and 4 Cs (1 at 3.14, 1 at 3.19 and 2 at 3.30 Å)", "O2": "1 B at 1.36 Å and 6 Cs (3 at 2.93 to 3.04 and 3 at 3.47 to 3.68 Å)", "O3": "1 B at 1.36 Å and 5 Cs at 2.88 to 3.30 Å"}, "shortest_distances_of_other_pairs_Å": {"Cs–B": 3.12, "Cs–Cs": 3.49}, "lowest_mixture_of_other_formulas": [{"formula": "Cs3BO3", "space_group": "Cmcm", "share_of_atoms": 0.636, "formation_energy_eV_per_atom": -2.049, "structure_is_from": "our own calculations"}, {"formula": "CsBO2", "space_group": "R-3c", "share_of_atoms": 0.364, "formation_energy_eV_per_atom": -2.429, "structure_is_from": "the Materials Project"}], "energy_above_that_mixture_meV_per_atom": 23}, "structure": {"cell": {"a": 10.319, "b": 6.304, "c": 7.663, "beta": 104.12}, "sites": [["Cs", "2a", 0, 0, 0], ["Cs", "2a", 0.1827, 0, 0.5201], ["Cs", "2a", 0.4272, 0, 0.276], ["Cs", "2a", 0.6212, 0, 0.7825], ["B", "2a", 0.722, 0, 0.2393], ["B", "2a", 0.867, 0, 0.5621], ["O", "2a", 0.7376, 0, 0.4337], ["O", "4b", 0.2105, 0.308, 0.1561], ["O", "4b", 0.4219, 0.3091, 0.6212]], "relaxed_in": "r²SCAN", "before_relaxation": {"source": "a calculated one from the Alexandria database", "space_group": "Cm", "cell": {"a": 10.449, "b": 6.397, "c": 7.839, "beta": 105.26}, "sites": [["Cs", "2a", 0, 0, 0], ["Cs", "2a", 0.1836, 0, 0.5258], ["Cs", "2a", 0.4208, 0, 0.2766], ["Cs", "2a", 0.6184, 0, 0.7853], ["B", "2a", 0.7175, 0, 0.241], ["B", "2a", 0.8667, 0, 0.5645], ["O", "2a", 0.7373, 0, 0.434], ["O", "4b", 0.2043, 0.3093, 0.1581], ["O", "4b", 0.4217, 0.3102, 0.6247]]}}, "notes_on_the_results": {"notes": ["Through its 3 O, each B shares a corner with 1 B (B–O–B 123°). That count leaves out Cs.", "Another structure of this formula, one built by analogy with a form of Na₄B₂O₅, in space group C2/c, lies 2 meV per atom below the crystal, which counts as a tie, and its volume is about 7% smaller.", "No moments survive from a start with parallel spins.", "The band gap is indirect, from the zone-boundary point k = (1, 0, 0) to Γ. The least direct gap lies at Γ. Here k is in the reciprocal axes of the conventional cell."]}, "run_times": {"relaxation_and_ground_state": ["The learned potential PET-MAD, first guess at the structure, which DFT may not use (11 atoms): 15 s on 4 vCPUs (AMD EPYC).", "r²SCAN single point, 2 runs (11 atoms): 21 s (45 k-points, spin-polarised) and 31 s (144 k-points) on 4 vCPUs (Intel Xeon).", "r²SCAN relaxation (11 atoms, 45 k-points, 5 steps): 21 s on 4 vCPUs (Intel Xeon).", "r²SCAN single point with band energies (11 atoms, 36 k-points, bands at 90 k-points): 12 s on 16 vCPUs (Intel Xeon).", "r²SCAN single point with band energies (11 atoms, 36 k-points, bands at 26 k-points): 22 s on 4 vCPUs (Intel Xeon).", "Together these used 11 vCPU-minutes."]}}